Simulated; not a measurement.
{"property": "core-level binding energies and their shifts (XPS)", "surface": "Si(100)-(2×1), with one OH and one H on each dimer, and every OH on the same side of the row", "species": "TiBr4 (titanium tetrabromide), adsorbed whole. Its Ti is bonded to 1 O of the surface. It accepts 1 hydrogen bond.", "structure_from": "r²SCAN+rVV10 in our DFT code relaxed it, after a search with a learned potential. It's the lowest structure found in which the adsorbate stays whole, and its reactions, which may lead lower, weren't searched for. In that functional it lies at -0.86 eV from the clean slab and the free adsorbate.", "series": ["Core levels after adsorption of compounds of Ti on Si(100)-(2×1), with one OH and one H on each dimer, and every OH on the same side of the row, changing the ligands", "Core levels after adsorption of the compounds MBr4 on Si(100)-(2×1), with one OH and one H on each dimer, and every OH on the same side of the row, changing the central atom M", "Core levels after adsorption of TiBr4 on Si(100), changing how the surface is ended"], "slab": "The slab was cut from the bulk crystal, with 7 atomic layers and an H-capped back. The lowest 2 layers and their H are held. The best arrangements from annealing with the learned potential PET-MAD-S were at most 0.01 eV lower in DFT. Here its cell has 56 Si, 24 H, 4 O, Ti and 4 Br in all, on 1.18 nm², which makes 0.85 of the added species per nm². The clean face is metastable, as a rearranged form of a slab of 84 atoms lies about 0.8 eV lower in r²SCAN+rVV10.", "definition": "A binding energy is the energy that takes one electron out of that atom's core shell, with the other electrons relaxed and the nuclei held, as in the main line of an X-ray photoelectron spectrum (XPS). It counts from the clean face's vacuum level, with the substrate's own lines held where they are on the clean face, as spectra are aligned in practice. A measured spectrum counts from the sample's Fermi level, and so lies several eV lower, so it's the distances between the lines here, the substrate's included, that compare with one. A shift is this line less the other, so that a positive one is a higher binding energy. Its initial-state part is the change in the depth of the shell's Kohn–Sham level without a hole, and its final-state part is the rest, which is negative where the hole is better screened. Satellites, multiplets and vibrations are left out.", "method": "Plane-wave PAW DFT in VASP 6.6.1, in r²SCAN, HSE06 and PBEsol, all on that one structure, with a cutoff of 450 eV, real-space projectors, Gaussian smearing of 0.05 eV, a shifted 2×2 mesh, and the Coulomb kernel cut off across the vacuum. The PAW files are Si_GW, H, O, Ti_sv and Br_GW. Each energy is the difference of two self-consistent total energies, with and without the hole (ΔSCF). The hole is spherical and has no spin, and the rest of the core is frozen. The runs have no spin. The electron leaves the slab. Our own classical correction turns the thin slab, with a hole in every cell, into a thick solid with one hole. It treats the hole as a charge in a layered dielectric (after Komsa and Pasquarello, Phys. Rev. Lett. 110, 095505, 2013), whose permittivity is the slab's own answer to a field in r²SCAN. With a hole the bands' fillings are held, with few or no empty bands, so VASP's warnings of too few bands and of their order are expected. The energy is minimised until a step gains under 3 meV, or for at most 16 steps (twice, if those still gain over 30), in PBEsol from the ground state's orbitals, and then in each other functional from the last one's. That aims at the state which grows out of the ground state, though where the hole pulls an empty level down, electrons can drift into it. HSE06 took one point of that mesh, plus r²SCAN's change from there to the whole mesh. Charges are Bader's, from critic2, and count the hole's own. They're only a rough guide to a shift, since a hole makes its atom's basin swell, and the border between two atoms of one element moves easily. So a species' gain of Bader electrons overstates what the hole draws from the slab, most of all where its atom is bonded to the surface. A bond here is a distance within about 0.4 Å of the sum of two covalent radii.", "scale": "The calculation gives only differences, so each functional is made to match one measured line of each element, which no shift depends on: Ti 2p3/2 at 453.8 eV from the Fermi level in titanium (as given by the X-Ray Data Booklet), with HSE06 made to match r²SCAN on TiCl4 gas instead; Br 3d5/2 at 77.36 eV in HBr gas (as given by Beach, 1985); O 1s at 539.9 eV in H2O gas (as given by Ozaki et al., 2016); Si 2p3/2 at 107.1 eV in SiH4 gas (our estimate from the 107.3 eV that Ozaki et al., 2016 give for Si 2p, which we take for the doublet's centre). ", "known_errors": "Our lab check was on bare and ended faces of Si, Ge, diamond and SiC, small organic molecules on Si and Ge, and bare III–V faces. r²SCAN missed 31 measured shifts between two lines of one element in one sample by 0.12 eV on average, or 25% of their mean size (HSE06 by 0.12 eV and PBEsol by 0.14 eV), and by 0.6 at most, and had the right sign in 24 of the 25 of 0.2 eV or more. It missed 6 distances between lines of unlike elements by 0.17 eV on average, or 0.06% (HSE06 by 0.16 eV and PBEsol by 0.24 eV), and by 0.3 at most. In a change of those from one species or surface to another it missed by 0.23 eV, or 25% of the changes' mean size. That met our own marks. It had no case like this one, with such a species on this sort of substrate, so these values' errors may be larger. A transition metal's own line in a compound is less sure: r²SCAN missed 6 measured shifts of Ti, Cr, Fe and Co between gases by 0.45 eV on average, or 18% (HSE06 by 0.30 eV). The scale of Ti is set in a metallic crystal, and carries over to other materials less well. On such scales r²SCAN's binding energies of gases were off from measurements by -0.1 to +0.1 eV for Sn, -1.2 to -0.3 eV for Ti, -1.1 to -0.3 eV for Cr, +0.3 to +0.4 eV for Fe and +0.2 to +0.9 eV for Co (at most 0.3%), and no other element was tested. A distance between such a line and another element's has that error too, and shifts between like compounds should be surer. On the molecules by which we chose the PAW files, r²SCAN's shifts differed on average from those of all-electron PySCF, whose whole core relaxes, by 0.09 eV for Ti (3%; 3 molecules; 0.10 eV in the final-state part alone), 0.08 eV for Br (3%; 4 molecules; 0.01 eV in the final-state part alone), 0.03 eV for O (2%; 8 molecules; 0.05 eV in the final-state part alone) and 0.18 eV for Si (7%; 6 molecules; 0.11 eV in the final-state part alone). In tests on a few insulators and semiconductors, a line moved by 0.03 eV on average and 0.16 at most with the holes twice as far apart, at the same coverage (21 holes, in PBEsol); by 0.03 eV on average and 0.10 at most with a thicker slab (9 holes, in PBEsol); by 0.01 eV on average and 0.08 at most with a finer k-mesh (15 holes, in PBEsol); by 0.03 eV on average and 0.13 at most with a cutoff of 600 eV and exact projectors (9 holes, in r²SCAN). No shift of a surface species from a free molecule was checked against measurements, and such a one also has the error of the face's vacuum level. The lines are for this coverage, and include the field of the species in the other cells. In three PBEsol tests outside metals, a quarter of the coverage moved a line by 0.14 to 0.37 eV, or 14 to 27% of the species' change to the vacuum level. A line also depends on its structure: bonds 0.02 Å shorter moved one molecule's Hf 4f by 0.22 eV.", "substrate": {"about": "Its own lines are of a hole on one atom near the clean slab's middle, which is only 6 Å under its outermost atoms, moved by their initial-state shifts to the mean of that element's atoms there.", "binding_energy_eV": {"Si 2p3/2": {"r²SCAN": 103.57, "HSE06": 103.68, "PBEsol": 103.71}}, "standard_deviation_of_those_atoms'_levels_in_r²SCAN_eV": {"Si": 0.15}, "electronic_permittivity_in_the_slab's_middle_in_r²SCAN": 11.4, "change_of_the_vacuum_level_from_the_clean_face's_in_r²SCAN_eV": 0.74}, "lines": [{"line": "Ti 2p3/2", "atom": "Ti1", "which_is": "Ti in TiBr4, bonded to 4 Br, and to O of the surface", "atoms_like_it_with_itself": 1, "bond_lengths_ang": {"Br": [2.36, 2.36, 2.38, 2.4], "surface O": [2.17]}, "height_over_the_clean_face's_outermost_heavy_atom_ang": 1.8, "doubt": "Its energy was slow to settle, probably as electrons drifted into a level that the hole pulls down. So every functional's value may include some or all of that transfer, and a measured line may be split, or lie higher. ", "binding_energy_eV": {"r²SCAN": 461.34, "HSE06": 461.52, "PBEsol": 461.04}, "shifts": [{"from": "free TiBr4's Ti bonded to 4 Br", "eV": {"r²SCAN": -2.8, "HSE06": -2.57, "PBEsol": -2.72}, "initial-state_part_in_r²SCAN_eV": -0.37, "final-state_part_in_r²SCAN_eV": -2.43}], "in_r²SCAN": {"bader_charge_without_and_with_the_hole_e": [1.9, 1.57], "species'_gain_of_bader_electrons_with_the_hole": 0.62, "correction_for_the_hole's_images_already_included_eV": 2.8}}, {"line": "Br 3d5/2", "atom": "Br2", "which_is": "Br in TiBr4, bonded to Ti", "atoms_like_it_with_itself": 4, "bond_lengths_ang": {"Ti": [2.38]}, "height_over_the_clean_face's_outermost_heavy_atom_ang": 2.7, "doubt": "Its energy was slow to settle, probably as electrons drifted into a level that the hole pulls down. So every functional's value may include some or all of that transfer, and a measured line may be split, or lie higher. ", "binding_energy_eV": {"r²SCAN": 73.77, "HSE06": 73.88, "PBEsol": 73.74}, "shifts": [{"from": "free TiBr4's Br bonded to Ti", "eV": {"r²SCAN": -2.27, "HSE06": -2.2, "PBEsol": -2.31}, "initial-state_part_in_r²SCAN_eV": -0.94, "final-state_part_in_r²SCAN_eV": -1.33}], "in_r²SCAN": {"bader_charge_without_and_with_the_hole_e": [-0.5, 0.12], "species'_gain_of_bader_electrons_with_the_hole": 0.22, "range_of_the_like_atoms'_initial-state_shifts_from_this_one_eV": [-0.14, 0.24], "correction_for_the_hole's_images_already_included_eV": 3.2}}, {"line": "O 1s", "atom": "O3", "which_is": "surface O bonded to H and Si, and to Ti of the species", "atoms_like_it_with_itself": 1, "bond_lengths_ang": {"H": [0.98], "Si": [1.73], "species Ti": [2.17]}, "hydrogen_bonds": ["donated to O, 1.96 Å from the H"], "height_over_the_clean_face's_outermost_heavy_atom_ang": 0.0, "binding_energy_eV": {"r²SCAN": 537.07, "HSE06": 537.09, "PBEsol": 536.97}, "in_r²SCAN": {"bader_charge_without_and_with_the_hole_e": [-1.49, -0.94], "correction_for_the_hole's_images_already_included_eV": 2.89}}], "agreement_of_the_functionals": {"shifts_whose_sign_they_agree_on": 2, "shifts_whose_sign_they_disagree_on": 0, "their_mean_span": "0.17 eV, or 7% of the shifts' mean size"}, "clean_face's_top_atoms'_binding_energies_in_r²SCAN_eV": ["O bonded to H and Si, 0.0 Å deep: 536.60"], "structure": {"about": "In Å, with z along the outward normal. The atoms with lines are numbered, and the rest of the species and the slab's nearest atoms follow.", "cell_ang": [[10.872, 0.0, 0.0], [0.0, 10.872, 0.0], [0.0, 0.0, 25.0]], "atoms": ["Ti1 0.00 0.00 0.00", "Br2 1.25 1.82 0.90", "O3 1.14 0.47 -1.79", "Br 0.77 -2.24 -0.39", "Br -1.93 0.41 -1.29", "Br -1.11 -0.52 2.02", "H 1.73 1.24 -1.66", "Si 1.30 -0.22 -3.36", "H -1.71 -2.66 -1.09", "O 3.12 2.60 -1.90", "H -2.15 3.27 -1.94", "H 3.42 -2.29 -1.98", "H -4.97 0.38 -1.95", "Si 2.14 1.53 -4.69", "H 0.56 -5.11 -1.96", "H 3.60 2.95 -1.15", "O -2.28 -2.94 -1.82", "Si 2.98 -1.96 -3.36", "Si -0.61 -1.16 -4.42"]}, "run_times": ["the ground state of a slab in VASP, in PBEsol and then r²SCAN, with its answer to a field (89 atoms): 702 s on 16 vCPUs (AMD EPYC).", "the ground state of a slab in VASP, in PBEsol and then r²SCAN and then HSE06 (89 atoms): 559 s on 16 vCPUs (AMD EPYC).", "a core hole of a slab in VASP, in PBEsol and then r²SCAN, 3 runs (89 atoms): 280 to 755 s each on 16 vCPUs (AMD EPYC, Intel Xeon).", "a core hole of a slab in VASP, in PBEsol and then r²SCAN and then HSE06, 3 runs (89 atoms): 780 to 1,081 s each on 16 vCPUs (AMD EPYC, Intel Xeon)."]}